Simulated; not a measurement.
{"formula": "CaMg10Ag2", "space_group": "Fmmm", "property": "relaxed structure and formation energy", "method": {"name": "r²SCAN", "program": "dft", "known_error": "On alloys and other crystals with few anions or none in our tests, it missed measured formation enthalpies by 0.05 eV per atom and volumes by 1.5% on average. Its competing phases and elements may have used any of our builds. Put on one zero, their energies agreed within 0.13 meV per atom in nine of ten, but about one magnetic run in fifty ended in another state."}, "notes": ["A learned potential took the relaxation's first steps, and DFT finished it. No distortion of lower symmetry was looked for, except any that an order of spins or orbitals brings, so the crystal may be unstable against one.", "The hull is built from a list of measured and predicted phases of these elements, in the same method. Most of those were relaxed by a learned potential and then loosely by DFT, which in a few left the potential's cell as it was.", "In our tests the cohesive energies of 22 transition metals missed by 0.4 eV per atom on average, and a compound carries its elements' errors in proportion.", "The states at the Fermi level are averaged over about 0.1 eV.", "A label such as Mg1 counts that element's sites, in the structure's order.", "The formation energy is relative to fcc Ca, hcp Mg and fcc Ag.", "Our list of phases has no other structure of this formula, so none was compared."], "structure": {"cell": {"a": 5.785, "b": 14.231, "c": 14.293}, "sites": [["Ca", "4a", 0, 0, 0], ["Mg", "8d", 0.25, 0, 0.25], ["Mg", "16m", 0, 0.1118, 0.3961], ["Mg", "16m", 0, 0.1802, 0.1674], ["Ag", "8e", 0.25, 0.25, 0]], "relaxed_in": "r²SCAN", "before_relaxation": {"source": "a calculated one from the Alexandria database", "space_group": "Fmmm", "cell": {"a": 5.761, "b": 14.379, "c": 14.439}, "sites": [["Ca", "4a", 0, 0, 0], ["Mg", "8d", 0.25, 0, 0.25], ["Mg", "16m", 0, 0.111, 0.3962], ["Mg", "16m", 0, 0.1803, 0.1678], ["Ag", "8e", 0.25, 0.25, 0]]}}, "values": {"formation_energy_eV_per_atom": -0.087, "energy_above_hull_meV_per_atom": 28, "cohesive_energy_eV_per_atom": 2.0, "band_gap_eV": 0.0, "states_at_fermi_level_per_eV_per_atom": 0.54, "unenhanced_sommerfeld_coefficient_mJ_per_K2_per_mol_of_atoms": 1.27, "density_g_per_cm3": 2.82, "volume_Å3_per_atom": 22.63, "magnetic_order": "none", "dimensions_of_bonding": 3, "is_polar": false, "nearest_neighbours_Å": {"Mg–Ag": 2.86, "Mg–Mg": 2.89, "Ca–Mg": 3.51}, "neighbours": {"Ca": "16 Mg (4 at 3.51, 8 at 3.62 and 4 at 3.85 Å) and 4 Ag at 3.84 Å", "Mg1": "10 Mg (2 at 2.89, 4 at 3.00 and 4 at 3.17 Å) and 2 Ca at 3.85 Å [icosahedron]", "Mg2": "2 Ag at 2.86 Å, 8 Mg at 2.97 to 3.41 Å and 2 Ca at 3.62 Å [distorted icosahedron]", "Mg3": "2 Ag at 2.97 Å, 9 Mg at 3.09 to 3.51 Å and 1 Ca at 3.51 Å", "Ag": "8 Mg (4 at 2.86 and 4 at 2.97 Å), 2 Ag at 2.89 Å and 2 Ca at 3.84 Å [icosahedron]"}, "lowest_mixture_of_other_formulas": [{"formula": "Mg26Ag7", "space_group": "Fm-3", "share_of_atoms": 0.725, "formation_energy_eV_per_atom": -0.117, "structure_is_from": "the Materials Project"}, {"formula": "CaMg2", "space_group": "P6_3/mmc", "share_of_atoms": 0.231, "formation_energy_eV_per_atom": -0.131, "structure_is_from": "the Materials Project"}, {"formula": "Mg", "share_of_atoms": 0.044}], "energy_above_that_mixture_meV_per_atom": 28}, "notes_on_the_results": {"notes": ["The relaxed crystal is itself among the listed phases, one from Alexandria.", "No moments survive from a start with parallel spins."]}, "run_times": {"relaxation_and_ground_state": ["The learned potential PET-MAD, first guess at the structure, which DFT may not use (13 atoms): 10 s on 4 vCPUs (AMD EPYC).", "r²SCAN single point, 3 runs (13 atoms): from 11 s (108 k-points, light settings) to 28 s (32 k-points, spin-polarised) on 4 vCPUs (AMD EPYC), summing to 65 s.", "r²SCAN single point (13 atoms, 320 k-points): 11 s on 16 vCPUs (AMD EPYC).", "r²SCAN relaxation, 2 runs (13 atoms, 5 steps): 13 s (160 k-points) and 17 s (320 k-points) on 16 vCPUs (AMD EPYC).", "r²SCAN single point with band energies (13 atoms, 160 k-points, bands at 136 k-points): 11 s on 16 vCPUs (AMD EPYC).", "Together these used 19 vCPU-minutes."]}}